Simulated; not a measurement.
{"formula": "SbB3O6", "space_group": "C2", "property": "lattice thermal conductivity", "of": {"temperature_K": 600}, "method": {"name": "the phonons' Boltzmann equation with three-phonon, four-phonon and isotope scattering, and wave-like tunnelling between branches, on forces from r²SCAN", "program": "The DFT code, and phono3py 4.13, with our own scripts for the force constants, the four-phonon rates and the isotopes' scattering", "known_error": "In our test of r²SCAN near 300 K on 44 crystals that are bonded in three dimensions, it lay typically 13% above single crystals' measured values and 50% above polycrystals', and one in ten was off by a factor of 2. Our first tests had four-phonon rates from the quartic constants alone. With this record's method, on r²SCAN's or r²SCAN+rVV10's forces from the DFT code, 68 crystals' conductivities near 300 K lay a median of 12% above their measured values, and missed them by a factor of 1.3 on average. Most of those have no molecular ion."}, "notes": ["The crystal is taken as perfectly ordered, and any mixing of its elements on one kind of site, as in a solid solution, would usually lower the conductivity, and greatly if their masses differ widely.", "The conductivity is a mean over directions, for the perfect lattice as it is at 0 K, whether or not that survives to this temperature.", "The force constants were fitted to the forces in 142 randomly displaced supercells, with Born charges found by perturbation theory with r²SCAN.", "The strongest bonds set the cubic forces' share, which says little of a loosely held atom.", "The carriers' medians are weighted by the heat that each mode carries, and that of the free path needn't be the product of the other two. These medians follow whichever modes still carry the heat, so more scattering can raise them.", "The carriers' speed along a direction is only its part that way, and the figures that name no direction are of the mean.", "Branches are counted from the lowest at each wavevector.", "The phonons' mesh has 882 wavevectors, and a listed mode's share of the heat is that of all its equivalent wavevectors together. The modes nearest Γ also stand for the longer waves that the mesh misses, so their shares, and those of the lowest frequencies, depend on the mesh.", "Tunnelling between branches is in the conductivity, and is left out of the shares of the heat and of the medians.", "An element's sites are numbered in the order in which the structure lists them.", "Wavevectors q are in the reciprocal axes of the conventional cell.", "The values leave out spin–orbit coupling.", "The remaining notes are on the crystal's structure and ground state.", "The gap in r²SCAN is typically 20 to 30% too narrow, by our tests."], "structure": {"cell": {"a": 7.122, "b": 5.016, "c": 6.421, "beta": 105.62}, "sites": [["Sb", "2a", 0, 0, 0], ["B", "2b", 0, 0.7339, 0.5], ["B", "4c", 0.2454, 0.5781, 0.302], ["O", "4c", 0.0932, 0.9133, 0.6876], ["O", "4c", 0.1481, 0.5671, 0.4536], ["O", "4c", 0.1984, 0.7259, 0.1166]], "relaxed_in": "r²SCAN", "starting_structure": "a calculated one, made by putting other elements into a structure from the Materials Project or the Crystallography Open Database and relaxing it with the learned potential PET-OMat"}, "values": {"conductivity_W_per_m_K": 3.6, "conductivity_by_axis_W_per_m_K": {"a": 6.0, "b": 2.7, "c": 2.8}, "principal_conductivities_W_per_m_K": [2.0, 2.7, 6.2], "isotopically_pure_conductivity_W_per_m_K": 3.7, "conductivity_in_100_nm_grains_W_per_m_K": 3.1, "conductivity_by_axis_within_one_100_nm_grain_W_per_m_K": {"a": 5.2, "b": 2.3, "c": 2.4}, "frequency_below_which_heat_is_carried_in_100_nm_grains_cm-1": {"50%": 86, "90%": 630}, "percent_of_heat_by_the_lowest_three_branches_in_100_nm_grains": 57, "lattice_thermal_diffusivity_mm2_per_s": 1.2, "isochoric_heat_capacity_MJ_per_m3_K": 3.03, "heat_carriers": {"median_free_path_nm": null, "median_speed_km_per_s": 3.5, "median_lifetime_ps": null, "percent_of_heat_capacity_that_carries_half_the_heat": null}, "heat_carriers_along_the_best_direction": {"median_speed_km_per_s": 3.2, "median_lifetime_ps": null, "percent_of_heat_capacity_that_carries_half_the_heat": null}, "heat_carriers_along_the_worst_direction": {"median_speed_km_per_s": 2.0, "median_lifetime_ps": null, "percent_of_heat_capacity_that_carries_half_the_heat": null}, "frequency_below_which_heat_is_carried_cm-1": {"50%": 73, "90%": 611}, "percent_of_heat_by_frequency_cm-1": {"0 to 100": 61, "100 to 200": 6, "200 to 300": 3, "300 to 400": 3, "400 to 500": 10, "500 to 600": 5, "600 to 700": 6, "700 to 800": 2, "over 800": 3}, "percent_of_heat_by_branch": {"1": 24, "2": 20, "3": 19, "4": 1, "5": 2, "6": 1, "7 to 30": 33}, "modes_that_carry_the_most_heat": [{"branch": 3, "at": "q = (1/7, 0, 0)", "equivalent_wavevectors": 2, "frequency_cm-1": 46, "speed_km_per_s": 7.2, "lifetime_ps": null, "percent_of_heat": null}, {"branch": 3, "at": "q = (0, 1/9, 0)", "equivalent_wavevectors": 2, "frequency_cm-1": 31, "speed_km_per_s": 4.1, "lifetime_ps": null, "percent_of_heat": null}, {"branch": 3, "at": "q = (1/7, 1/9, 0)", "equivalent_wavevectors": 4, "frequency_cm-1": 66, "speed_km_per_s": 5.8, "lifetime_ps": null, "percent_of_heat": null}, {"branch": 1, "at": "q = (0, 1/9, 1/7)", "equivalent_wavevectors": 4, "frequency_cm-1": 30, "speed_km_per_s": 3.5, "lifetime_ps": null, "percent_of_heat": null}, {"branch": 3, "at": "q = (0, 1/9, 1/7)", "equivalent_wavevectors": 4, "frequency_cm-1": 55, "speed_km_per_s": 6.6, "lifetime_ps": null, "percent_of_heat": null}, {"branch": 3, "at": "q = (0, 0, 1/7)", "equivalent_wavevectors": 2, "frequency_cm-1": 50, "speed_km_per_s": 7.4, "lifetime_ps": null, "percent_of_heat": null}, {"branch": 1, "at": "q = (1/7, 1/9, 0)", "equivalent_wavevectors": 4, "frequency_cm-1": 20, "speed_km_per_s": 2.8, "lifetime_ps": null, "percent_of_heat": null}, {"branch": 2, "at": "q = (1/7, 0, 0)", "equivalent_wavevectors": 2, "frequency_cm-1": 31, "speed_km_per_s": 4.5, "lifetime_ps": null, "percent_of_heat": null}], "heat_capacity_weighted_anharmonic_linewidth_percent_of_frequency": 3.5, "cubic_forces_at_classical_thermal_displacements_percent_of_harmonic": 17, "four_phonon_percent_of_heat_carrying_phonons_scattering": 11, "tunnelling_percent_of_conductivity": 13}, "ground_state": {"method": "r²SCAN", "program": "dft", "energy_above_hull_meV_per_atom": 0, "magnetic_order": "none"}, "notes_on_the_results": {"notes": ["The isotopes' scattering is by Tamura's formula, with each atom's density of modes from our own sum over 33,333 wavevectors, in place of phono3py's widths.", "The four-phonon rates are our own sum of the golden rule. Beside the quartic constants, their amplitude has the cubic ones in second order, which cancel much of the quartic term where stiff bonds swing.", "Resonances, which the three-phonon rates already count, are subtracted from the four-phonon ones, and a rate that then falls below zero is set to zero.", "The direction of the lowest principal value lies 11° from the normal to a and b.", "In a piezoelectric crystal single modes' lifetimes are sensitive to the dynamical quadrupoles, which are left out. So the listed modes have no lifetimes or shares of the heat, and only the speed is given for the carriers.", "The conductivity would be 11% higher without four-phonon scattering, and unchanged in the relaxation-time approximation.", "Our own correction for the longest sound waves, which phono3py's mesh samples poorly, gives 10% of the conductivity.", "The grains' walls are taken to scatter every phonon. The conductivity in grains includes 0.50 W/(m K) of tunnelling, which was calculated again with the walls' scattering added to the modes' widths. The values by axis within one grain include tunnelling.", "Tunnelling isn't calculated again for the mean values without four-phonon scattering and with one isotope of each element, but is held at 0.49 W/(m K).", "By the fitted force constants, the lowest optical mode at Γ is 135 cm⁻¹, with 71% of its kinetic energy on O (51% on O3 and 10% on O1) and 20% on Sb; and the lowest mode of the waves that double the cell, at q = (1/2, 1/2, 0), is 47 cm⁻¹, with 57% of its kinetic energy on Sb and 34% on O (15% on O2). A mode can be low because its atoms are heavy, so these shares needn't show which atom is held most loosely.", "A separate calculation of its harmonic spectrum, by frozen waves, found no imaginary mode at its own wavevectors."]}, "run_times": {"this_property": ["Drawing of randomly displaced supercells: 2 s on 4 vCPUs (AMD EPYC).", "r²SCAN single point, 144 runs: from 7 s (30 atoms, 9 k-points) to 20 s (50 atoms, 9 k-points) on 4 vCPUs (AMD EPYC), summing to 29 min.", "r²SCAN single point, 2 runs (50 atoms, 12 k-points): 7 to 8 s each on 16 vCPUs (AMD EPYC).", "r²SCAN DFPT permittivity and Born charges with their ground state (10 atoms, 96 k-points, further k-points of its own for the field's response): 9 s on 16 vCPUs (AMD EPYC).", "phono3py and our own script, phonon Boltzmann transport with three-phonon scattering and randomly sampled four-phonon processes, after a fit of force constants to given forces (10 atoms, 882 three-phonon q-points): 15 min on 16 vCPUs (AMD EPYC).", "Together these used 6.0 vCPU-hours."]}}